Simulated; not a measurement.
{"formula": "SrZrSe3", "space_group": "Pnma", "property": "Seebeck coefficient against doping and temperature", "of": {"carriers": "holes"}, "method": {"name": "Boltzmann equation at a constant relaxation time, on r²SCAN's bands with spin–orbit coupling and without rVV10", "program": "The DFT code and BoltzTraP2 26.3.1", "known_error": "In our tests on 18 doped crystals with gaps under 1 eV in r²SCAN, it missed 76 measured coefficients by 24 μV/K in the median, and nine in ten by under 100. Our checks add no k-points between the lines that a note describes, so a value can occasionally be off by several times what they show, above all where many bands cross near an edge, as in a supercell."}, "notes": ["The undoped values hang on the gap, and the coefficient above all on the assumption that electrons and holes have the same relaxation time. At 300 K they hold only for a perfect crystal, since a real one's defects can outnumber so few carriers.", "Each mass is that of one parabolic band with as many holes and the same conductivity or Seebeck coefficient. Those are of the holes alone, and count the undoped crystal's own among them.", "The values without an axis are for grains of all orientations side by side.", "While one sign of carrier conducts, the coefficient depends on how the relaxation time changes with energy, and not on its length. The second set of values has scattering in proportion to the density of states, which in doped crystals missed measurements by more, nearly always falling short, and sometimes had the wrong sign.", "The highest power factor is sought among the dopings of 10¹⁷ to 10²¹ per cm³ that give the coefficient the carriers' own sign, and leave the Fermi level within 0.5 eV of the gap.", "Doping only moves the Fermi level in the static crystal's bands, which is crude at 10²¹ per cm³. Phonon drag and polarons are left out, and whether the crystal can be so doped or so heated isn't calculated."], "caution": "Some of these results are doubtful; see the notes after them.", "structure": {"cell": {"a": 8.955, "b": 3.968, "c": 14.495}, "sites": [["Sr", "4c", 0.0619, 0.25, 0.1782], ["Zr", "4c", 0.3293, 0.25, 0.9429], ["Se", "4c", 0.2082, 0.25, 0.7813], ["Se", "4c", 0.3398, 0.25, 0.5139], ["Se", "4c", 0.4815, 0.25, 0.108]], "relaxed_in": "r²SCAN+rVV10", "starting_structure": "a calculated one from the Materials Project"}, "values": {"net_doping_per_cm3": [1e+18, 1e+19, 1e+20, 1e+21], "seebeck_coefficient_microvolt_per_K": {"300 K": [397, 208, 72, 26], "600 K": [213, 297, 139, 50], "900 K": [33, 195, 189, 71]}, "seebeck_coefficient_with_scattering_by_density_of_states_microvolt_per_K": {"300 K": [341, 155, 26, 5], "600 K": [244, 230, 68, 6], "900 K": [82, 174, 108, 10]}, "seebeck_coefficient_by_axis_microvolt_per_K": {"a": {"300 K": [396, 208, 74, 21], "600 K": [332, 302, 141, 39], "900 K": [184, 272, 189, 53]}, "b": {"300 K": [400, 212, 77, 29], "600 K": [104, 298, 145, 56], "900 K": [-76, 124, 196, 82]}, "c": {"300 K": [387, 197, 47, 60], "600 K": [176, 266, 98, 96], "900 K": [9, 157, 152, 124]}}, "conductivity_over_relaxation_time_1e18_per_ohm_m_s": {"300 K": [0.063, 0.62, 5.0, 27], "600 K": [0.11, 0.53, 4.5, 26], "900 K": [0.56, 0.71, 4.0, 25]}, "conductivity_over_relaxation_time_by_axis_1e18_per_ohm_m_s": {"a": {"300 K": [0.096, 0.94, 7.6, 41], "600 K": [0.15, 0.81, 6.9, 39], "900 K": [0.65, 0.98, 6.1, 36]}, "b": {"300 K": [0.07, 0.69, 5.9, 36], "600 K": [0.15, 0.62, 5.4, 35], "900 K": [0.87, 0.95, 4.9, 34]}, "c": {"300 K": [0.024, 0.22, 1.5, 3.7], "600 K": [0.036, 0.17, 1.2, 4.2], "900 K": [0.16, 0.19, 0.94, 4.6]}}, "undoped_seebeck_coefficient_microvolt_per_K": {"300 K": 92, "600 K": 27, "900 K": 8}, "undoped_seebeck_coefficient_with_scattering_by_density_of_states_microvolt_per_K": {"300 K": 289, "600 K": 124, "900 K": 65}, "undoped_seebeck_coefficient_by_axis_microvolt_per_K": {"a": {"300 K": 380, "600 K": 217, "900 K": 166}, "b": {"300 K": -133, "600 K": -109, "900 K": -101}, "c": {"300 K": 65, "600 K": null, "900 K": -13}}, "undoped_conductivity_over_relaxation_time_1e18_per_ohm_m_s": {"300 K": 0.00096, "600 K": 0.095, "900 K": 0.55}, "undoped_conductivity_over_relaxation_time_by_axis_1e18_per_ohm_m_s": {"a": {"300 K": 0.0011, "600 K": 0.11, "900 K": 0.63}, "b": {"300 K": 0.0014, "600 K": 0.14, "900 K": 0.88}, "c": {"300 K": 0.00037, "600 K": 0.032, "900 K": 0.16}}, "undoped_carriers_of_each_sign_per_cm3": {"300 K": 8600000000000000.0, "600 K": 9.7e+17, "900 K": 6.6e+18}, "fermi_level_below_the_valence_band_top_eV": {"300 K": [-0.05, 0.01, 0.14, 0.43], "600 K": [-0.15, -0.05, 0.11, 0.42], "900 K": [-0.16, -0.11, 0.07, 0.4]}, "conductivity_mass_in_electron_masses": {"300 K": [0.44, 0.46, 0.56, 1.0], "600 K": [0.53, 0.54, 0.63, 1.1], "900 K": [0.64, 0.64, 0.71, 1.1]}, "seebeck_mass_in_electron_masses": {"300 K": [0.47, 0.48, 0.54, 0.88], "600 K": [0.52, 0.53, 0.59, 0.84], "900 K": [0.6, 0.6, 0.64, 0.81]}, "highest_power_factor_over_relaxation_time_1e10_W_per_m_K2_s": {"300 K": 3.0, "600 K": 8.8, "900 K": 16}, "doping_at_that_power_factor_per_cm3": {"300 K": 3e+19, "600 K": 2e+20, "900 K": 3e+20}, "seebeck_coefficient_at_that_power_factor_microvolt_per_K": {"300 K": 138, "600 K": 117, "900 K": 129}, "gap_of_these_bands_eV": 0.37}, "ground_state": {"method": "r²SCAN+rVV10", "program": "dft", "energy_above_hull_meV_per_atom": 0, "magnetic_order": "none"}, "notes_on_the_results": {"notes": ["The undoped crystal's own electrons and holes change the coefficient by 10 μV/K or more up to 10¹⁸ per cm³ at 600 K and up to 10¹⁹ at 900 K, and the second set's often at heavier doping and lower temperature too. Those values hang on the gap, and on giving electrons and holes the same relaxation time. r²SCAN usually makes a gap too narrow. HSE06 gives these bands a gap of 0.69 eV.", "The bands have a gap of 0.37 eV, against a gap of 0.41 eV without spin–orbit coupling.", "The sums count the calculated bands' states within 1.2 eV of the band edges, with BoltzTraP2's limit on the Fermi function's argument (fd._FD_XMAX) set to 60. For the second set, our script finds the mean squared velocity at each energy in bins of 0.005 meV, on up to eight randomly shifted k-meshes.", "BoltzTraP2 interpolated the bands from 327 k-points that symmetry leaves distinct, and misses further points near the edges by about 1 meV. The crystal's lattice planes lie up to 14.5 Å apart, so each k-point near a band edge was put on a line of 16 across the zone, at right angles to those planes. As a check, the sums were repeated with lines of half as many, and with a Fourier series that is smoother from one line to the next, each time with other random shifts. That changes the given tables of Seebeck coefficients and conductivities by 5% or less, with a coefficient's size taken as at least 86 μV/K and at most 500. Any that it changes by over 5%, or doesn't give, is null, as is an axis's coefficient wherever its conductivity is. So is any mass or power factor that rests on one, or itself changes by over 10%, or whose best doping isn't settled.", "The remaining notes are on the crystal's structure and ground state.", "In r²SCAN+rVV10, a gap as narrow as this crystal's is often half the real one, or less."]}, "run_times": {"this_property": ["r²SCAN single point, 2 runs (20 atoms): 16 s (20 k-points) and 39 s (84 k-points) on 4 vCPUs (AMD EPYC).", "r²SCAN single point with band energies (20 atoms, 48 k-points, bands at 81 k-points): 24 s on 16 vCPUs (AMD EPYC).", "r²SCAN single point with band energies (20 atoms, 48 k-points, bands at 4 k-points): 22 s on 4 vCPUs (AMD EPYC).", "r²SCAN+SOC single point with band energies, 3 runs (20 atoms, 42 k-points): from 53 s (bands at 24 k-points) to 3.5 min (bands at 54 k-points) on 16 vCPUs (Intel Xeon), summing to 6.0 min.", "r²SCAN+SOC single point with band energies, 2 runs (20 atoms, 42 k-points): 3.0 min (bands at 110 k-points) and 7.6 min (bands at 111 k-points) on 16 vCPUs (Intel Xeon).", "BoltzTraP2, band interpolation and Boltzmann transport, 3 runs (20 atoms, 11 bands): from 11 s (178 irreducible k-points) to 18 s (327 irreducible k-points) on 4 vCPUs (Intel Xeon), summing to 45 s.", "Together these used 4.7 vCPU-hours."]}}